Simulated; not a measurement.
{"formula": "BaTa2O3(PO4)2", "space_group": "R-3m", "property": "lattice thermal conductivity", "of": {"temperature_K": 300}, "method": {"name": "harmonic phonons by finite displacements in r²SCAN", "program": "Our DFT code for the forces and phonopy 4.13 for the interpolation, with our own scripts for the force constants and sums", "known_error": "In our tests of r²SCAN, 11 of 136 crystals with a measured structure had an imaginary mode, and in 7 crystals whose lowest mode was at 20i to 73i cm⁻¹, VASP's lay within 9 cm⁻¹ of it."}, "notes": ["Wavevectors q are in the reciprocal axes of the conventional cell.", "The values leave out spin–orbit coupling.", "The remaining notes are on the crystal's structure and ground state.", "In a wide-gap oxide of Ti, V, Nb, Ta, Mo or W, the gap in r²SCAN is typically 0 to 15% below the measured edge of absorption, by our tests."], "caution": "Some of these results are doubtful; see the notes after them.", "values": {"conductivity_W_per_m_K": null}, "structure": {"cell": {"a": 5.29, "c": 29.153}, "sites": [["Ba", "3a", 0, 0, 0], ["Ta", "6c", 0, 0, 0.1292], ["P", "6c", 0, 0, 0.3997], ["O", "6c", 0, 0, 0.3481], ["O", "9d", 0.5, 0, 0.5], ["O", "18h", 0.1588, 0.8412, 0.5819]], "relaxed_in": "r²SCAN", "starting_structure": "a calculated one, made by putting other elements into a structure from the Materials Project or the Crystallography Open Database and relaxing it with the learned potential PET-OMat"}, "ground_state": {"method": "r²SCAN", "program": "our DFT code", "energy_above_hull_meV_per_atom": 0, "magnetic_order": "none"}, "notes_on_the_results": {"notes": ["No conductivity was calculated, since the Boltzmann equation needs every phonon to be real.", "There are imaginary modes at 4 of the 4 wavevectors that were calculated. The lowest calculated mode is 105i cm⁻¹ at q = (0, 0, 3/2). It has 100% of its kinetic energy on O, and moves the atoms mostly perpendicular to c. O moves furthest. So the crystal would distort at 0 K, unless zero-point motion prevents it. Heat can make such a structure stable, which harmonic phonons can't show."]}, "run_times": {"this_property": ["Our DFT code, r²SCAN single point (16 atoms, 128 k-points): 17 s on 4 vCPUs (AMD EPYC).", "Our DFT code, r²SCAN single point, 54 runs: from 9 s (16 atoms, 128 k-points) to 28 s (32 atoms, 64 k-points) on 16 vCPUs (AMD EPYC), summing to 17 min.", "Our DFT code, r²SCAN DFPT permittivity and Born charges with their ground state (16 atoms, 49 k-points, further k-points of its own for the field's response): 17 s on 16 vCPUs (AMD EPYC).", "phonopy, phonon spectrum and thermal properties from given force constants (16 atoms): 5 s on 4 vCPUs (AMD EPYC).", "phonopy, phonon density of states from given force constants (16 atoms): 3 s on 4 vCPUs (AMD EPYC).", "Together these used 4.7 vCPU-hours."]}}